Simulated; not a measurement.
{"material": "amorphous SiO₂/largely crystalline HfO₂ with an oxide layer of 75% Nb and 25% Th", "family": "dipole layers between amorphous silica and largely crystalline hafnia", "design": {"dopant": "Nb", "codopant": "Th", "share": 25}, "added_cations_1e14_per_cm2": {"Nb": 5.44, "Th": 1.81}, "method": "Learned potentials made this structure. NEP89 quenched the two films, and PET-MAD relaxed them, and then, with every mass set to 25 u, melted the middle of the stack at 5000 K, held it at 3200 K for 4.5 ps, cooled it to 1400 K in 9 ps and then to 100 K, and relaxed it. r²SCAN at 500 eV (PAW, Γ point, dipole correction) then relaxed it for up to 12 steps, towards 0.12 eV/Å. Atoms tagged 0 stayed where the potentials put them, and those tagged 2 moved as one body. The undoped stacks' and crystalline oxides' values were calculated beforehand in the DFT code, with the same PAW files. A threshold shift is the vacuum step of a blank, which is the same stack with a layer of HfO₂, less this stack's.", "check_against_measurements": "This method missed its check: for six elements, differences between mean shifts were 0.32 V off, where 0.25 was allowed and predicting no change gives 0.44. That supports a large change's direction, and not its size. The other quantities are unchecked. No measured shift was compared for Nb. No measured shift was compared for Th.", "limits": "There is no silicon channel, gate metal or fixed charge, and the layer was put at the interface by hand. The potentials have no explicit long-range electrostatics. PET-MAD's energies favour large dipoles more than r²SCAN's do, so it probably exaggerates differences between layers. The slab's free faces can set its gap. The melt's height is fixed by an assumed volume for each oxide, which the added thickness mostly repeats.", "note": "This is one small glass. Its step scatters from glass to glass by 0.6 to 1.2 V, depending on the layer, so only the mean of many is a prediction. A state's shares are as the DFT code divides it among the atoms, and another division would give other shares.", "zero_of_the_shifts": "The blank only adds HfO₂ to HfO₂, which should shift nothing, yet its vacuum step lies 0.26 ± 0.05 V from that of the stack with no layer, for an unknown cause. So the zero of these shifts is unsure by about that much, and those from the blank were mostly more negative than the measured ones. This layer's mean shift is negative from the blank and positive from the stack with no layer, so the calculation doesn't show which way it moves a threshold.", "threshold_shift_of_all_cells_V": {"mean": -0.131, "standard_error": 0.058, "cells": 126, "mean_from_the_stack_with_no_layer": 0.15}, "r2SCAN": {"vacuum_step_hafnia_less_silica_eV": -1.552, "slab_gap_eV": 3.287, "highest_filled_state_shares": {"O": 0.93, "Si": 0.0, "Hf": 0.04, "Nb": 0.0, "Th": 0.02}, "lowest_empty_state_shares": {"O": 0.35, "Si": 0.0, "Hf": 0.07, "Nb": 0.57, "Th": 0.01}, "threshold_shift_V": 0.059, "largest_force_left_eV_per_angstrom": 0.112, "dopants": {"Nb": {"effective_coordination_number": 4.91, "oxygen_bond_angstrom": 1.933, "share_of_its_oxygens_on_Si": 0.23, "share_of_its_oxygens_on_Hf": 0.58}, "Th": {"effective_coordination_number": 5.28, "oxygen_bond_angstrom": 2.319, "share_of_its_oxygens_on_Si": 0.0, "share_of_its_oxygens_on_Hf": 0.58}}, "Si_O_Si_bridges": 43, "oxygens_on_one_Si": 10, "O_O_bonds": 0}, "HSE06_on_that_structure": {"vacuum_step_hafnia_less_silica_eV": -1.689, "slab_gap_eV": 4.377}, "structure_from_the_learned_potentials": {"cell_angstrom": [10.5, 10.5, 30.0], "elements": "O Si Si O O Si Si O O Si O O Si O O O O O Si O O O O O O O O O Si O O Si O O O Si Si O O O Si O O O Si O O Si O O Si Si Si O Si O O O O Si O O Si Si Si O Si Si O O O O Hf Hf O Hf Hf O O O Hf Hf O O O O O O O O O O Hf O O O Hf Hf Hf O O O O O O Hf O Hf O O O O O O O O O Hf Hf Hf O O O Hf O O O Hf O O Hf Hf Hf O O Hf O O Hf O O Hf O Hf O O Nb O O Nb O Nb O O Th Nb Th O O O O O O O O O Nb O O Nb O", "tags": "100010111110100100110000101010101110111100001000010111000110101000100110121112112212122212122221121221112221121211222221211111121211212222111122111111111111111111111111111", "positions_angstrom": [[10.18, 0.176, 9.979], [2.773, 7.508, 6.207], [5.548, 6.995, 7.011], [3.584, 1.217, 7.952], [2.806, 0.64, 10.428], [3.217, 6.475, 8.717], [0.097, 4.953, 10.642], [0.895, 1.104, 12.171], [4.875, 9.903, 9.479], [6.134, 9.824, 10.515], [6.767, 3.677, 10.734], [2.497, 7.604, 7.807], [2.509, 1.16, 11.94], [8.548, 8.969, 6.049], [0.393, 4.509, 6.786], [2.084, 8.155, 12.48], [6.854, 7.806, 7.523], [10.115, 5.268, 9.149], [4.059, 0.801, 9.409], [6.323, 8.278, 10.985], [9.142, 8.653, 8.619], [6.147, 5.694, 6.25], [2.276, 0.732, 5.82], [8.913, 0.657, 7.586], [1.45, 4.061, 10.62], [10.33, 0.14, 5.442], [10.079, 2.48, 16.503], [8.212, 4.478, 7.493], [1.915, 8.038, 14.138], [4.796, 1.503, 5.67], [8.404, 2.446, 9.32], [2.027, 4.667, 6.739], [2.849, 6.793, 10.266], [5.79, 8.774, 13.568], [5.072, 1.975, 9.876], [0.05, 9.358, 9.04], [5.453, 3.53, 9.717], [7.97, 7.472, 12.815], [5.835, 0.177, 11.848], [2.282, 9.27, 15.087], [6.69, 4.342, 6.95], [7.545, 0.778, 5.326], [4.416, 7.71, 6.055], [2.776, 3.269, 6.33], [9.985, 0.577, 11.532], [5.593, 3.934, 8.092], [2.401, 5.958, 5.772], [9.656, 5.201, 7.601], [9.346, 6.672, 6.99], [8.794, 1.739, 11.79], [8.824, 0.057, 6.054], [2.92, 4.086, 11.324], [1.599, 7.448, 11.096], [0.918, 8.465, 10.051], [1.202, 10.078, 6.147], [2.55, 5.073, 8.228], [4.798, 6.534, 8.371], [0.454, 6.324, 11.429], [4.185, 4.344, 10.312], [6.364, 1.635, 6.083], [9.329, 4.168, 11.282], [6.475, 1.238, 7.665], [8.279, 3.024, 10.833], [3.366, 1.736, 6.437], [7.773, 1.135, 8.648], [0.888, 9.844, 7.738], [6.368, 7.684, 12.506], [8.456, 7.984, 7.315], [6.737, 3.186, 5.838], [3.081, 2.654, 12.036], [7.399, 0.018, 9.763], [1.851, 8.677, 5.554], [3.373, 9.763, 16.721], [4.519, 2.227, 24.248], [6.31, 4.675, 21.044], [7.848, 3.318, 20.601], [1.175, 8.961, 20.516], [2.768, 1.079, 24.672], [7.339, 0.817, 16.69], [7.321, 6.567, 17.75], [2.766, 10.144, 23.145], [6.271, 10.143, 23.143], [5.99, 2.2, 20.181], [4.519, 3.48, 22.667], [8.09, 4.56, 14.51], [6.271, 8.77, 24.613], [9.769, 8.769, 24.625], [8.03, 8.732, 22.662], [0.434, 4.731, 18.856], [2.767, 6.331, 24.674], [6.299, 9.87, 21.033], [4.519, 0.755, 22.858], [9.766, 4.889, 23.149], [8.018, 6.008, 22.854], [6.27, 1.078, 24.671], [4.581, 10.328, 18.613], [9.437, 6.463, 18.804], [4.518, 7.478, 24.245], [4.398, 3.445, 20.499], [1.011, 8.732, 22.662], [8.021, 3.482, 22.665], [0.302, 2.25, 18.993], [4.88, 10.19, 15.555], [9.737, 3.997, 21.102], [1.018, 0.759, 22.856], [2.765, 4.891, 23.152], [4.517, 6.005, 22.859], [1.128, 3.523, 20.451], [5.622, 6.307, 12.817], [6.27, 3.52, 24.62], [4.812, 4.778, 18.91], [8.021, 0.758, 22.853], [9.777, 9.812, 20.963], [7.73, 3.622, 16.809], [1.018, 3.48, 22.669], [2.764, 8.771, 24.613], [6.268, 6.33, 24.672], [8.021, 2.225, 24.247], [6.268, 4.892, 23.149], [6.405, 6.034, 19.4], [4.52, 8.73, 22.662], [3.143, 7.97, 17.532], [2.747, 10.175, 21.088], [4.18, 5.576, 13.956], [7.27, 9.814, 18.636], [1.316, 10.004, 18.78], [8.065, 7.037, 20.302], [8.02, 7.478, 24.245], [0.606, 7.17, 19.703], [9.764, 3.518, 24.623], [6.232, 1.09, 18.422], [8.049, 9.012, 20.349], [1.015, 7.479, 24.246], [2.708, 4.833, 20.914], [9.765, 6.326, 24.674], [9.769, 10.14, 23.147], [9.768, 1.074, 24.674], [1.016, 6.006, 22.858], [4.433, 9.23, 20.374], [8.434, 10.032, 14.75], [2.931, 4.667, 17.152], [8.277, 9.374, 16.874], [2.768, 3.52, 24.624], [1.018, 2.225, 24.251], [3.385, 0.386, 13.076], [2.849, 6.812, 14.644], [9.422, 3.514, 17.919], [9.471, 5.402, 16.971], [5.055, 2.398, 17.394], [9.106, 8.572, 13.809], [2.983, 5.157, 12.499], [5.174, 0.118, 13.692], [8.193, 4.711, 19.203], [8.267, 2.173, 18.971], [8.12, 2.132, 15.077], [4.554, 4.031, 16.658], [2.711, 6.316, 18.817], [4.134, 3.765, 14.866], [5.262, 7.549, 19.652], [2.297, 1.016, 16.782], [5.735, 5.473, 15.93], [2.896, 7.829, 20.435], [6.238, 1.608, 14.09], [9.983, 10.365, 16.77], [2.816, 2.414, 20.127], [8.252, 7.596, 15.547], [0.732, 0.875, 17.695], [9.586, 9.744, 12.379], [0.271, 7.826, 14.267], [7.765, 5.67, 15.931], [9.248, 8.391, 18.358]]}, "structure_after_r2SCAN": {"cell_angstrom": [10.5, 10.5, 30.0], "elements": "O Si Si O O Si Si O O Si O O Si O O O O O Si O O O O O O O O O Si O O Si O O O Si Si O O O Si O O O Si O O Si O O Si Si Si O Si O O O O Si O O Si Si Si O Si Si O O O O Hf Hf O Hf Hf O O O Hf Hf O O O O O O O O O O Hf O O O Hf Hf Hf O O O O O O Hf O Hf O O O O O O O O O Hf Hf Hf O O O Hf O O O Hf O O Hf Hf Hf O O Hf O O Hf O O Hf O Hf O O Nb O O Nb O Nb O O Th Nb Th O O O O O O O O O Nb O O Nb O", "tags": "100010111110100100110000101010101110111100001000010111000110101000100110121112112212122212122221121221112221121211222221211111121211212222111122111111111111111111111111111", "positions_angstrom": [[10.173, 0.181, 9.963], [2.773, 7.508, 6.207], [5.548, 6.995, 7.011], [3.584, 1.217, 7.952], [2.796, 0.623, 10.405], [3.217, 6.475, 8.717], [0.092, 4.94, 10.635], [0.871, 1.096, 12.144], [4.871, 9.894, 9.422], [6.121, 9.797, 10.46], [6.755, 3.665, 10.722], [2.497, 7.604, 7.807], [2.48, 1.145, 11.908], [8.548, 8.969, 6.049], [0.393, 4.509, 6.786], [2.009, 8.198, 12.441], [6.854, 7.806, 7.523], [10.115, 5.268, 9.149], [4.057, 0.793, 9.4], [6.306, 8.244, 10.895], [9.142, 8.653, 8.619], [6.147, 5.694, 6.25], [2.276, 0.732, 5.82], [8.913, 0.657, 7.586], [1.429, 4.028, 10.6], [10.33, 0.14, 5.442], [9.862, 2.617, 16.401], [8.212, 4.478, 7.493], [1.791, 8.09, 14.083], [4.796, 1.503, 5.67], [8.411, 2.448, 9.309], [2.027, 4.667, 6.739], [2.846, 6.8, 10.261], [5.693, 8.696, 13.49], [5.071, 1.961, 9.876], [0.05, 9.358, 9.04], [5.437, 3.518, 9.711], [7.917, 7.461, 12.738], [5.798, 0.132, 11.8], [2.123, 9.356, 14.998], [6.69, 4.342, 6.95], [7.545, 0.778, 5.326], [4.416, 7.71, 6.055], [2.776, 3.269, 6.33], [9.959, 0.575, 11.513], [5.593, 3.934, 8.092], [2.401, 5.958, 5.772], [9.656, 5.201, 7.601], [9.346, 6.672, 6.99], [8.775, 1.744, 11.765], [8.824, 0.057, 6.054], [2.895, 4.065, 11.31], [1.579, 7.438, 11.075], [0.907, 8.449, 10.027], [1.202, 10.078, 6.147], [2.55, 5.073, 8.228], [4.798, 6.534, 8.371], [0.45, 6.308, 11.418], [4.16, 4.322, 10.298], [6.364, 1.635, 6.083], [9.315, 4.169, 11.275], [6.475, 1.238, 7.665], [8.268, 3.029, 10.813], [3.366, 1.736, 6.437], [7.773, 1.135, 8.648], [0.888, 9.844, 7.738], [6.311, 7.64, 12.411], [8.456, 7.984, 7.315], [6.737, 3.186, 5.838], [3.061, 2.635, 12.022], [7.399, 0.012, 9.755], [1.851, 8.677, 5.554], [3.213, 9.864, 16.615], [4.218, 2.375, 24.118], [6.012, 4.825, 20.918], [7.559, 3.469, 20.477], [0.879, 9.094, 20.386], [2.467, 1.227, 24.542], [7.122, 0.965, 16.577], [7.015, 6.65, 17.609], [2.465, 10.292, 23.015], [5.971, 10.291, 23.013], [5.723, 2.356, 20.044], [4.218, 3.628, 22.536], [7.863, 4.659, 14.397], [5.97, 8.918, 24.483], [9.468, 8.917, 24.494], [7.729, 8.88, 22.532], [0.156, 4.837, 18.742], [2.466, 6.479, 24.544], [6.005, 10.023, 20.904], [4.218, 0.903, 22.727], [9.466, 5.037, 23.019], [7.718, 6.156, 22.724], [5.969, 1.226, 24.541], [4.339, 10.467, 18.497], [9.163, 6.591, 18.683], [4.218, 7.626, 24.115], [4.124, 3.579, 20.372], [0.71, 8.88, 22.532], [7.72, 3.63, 22.534], [0.056, 2.358, 18.888], [4.797, 10.15, 15.498], [9.451, 4.164, 20.974], [0.717, 0.907, 22.726], [2.465, 5.039, 23.022], [4.217, 6.153, 22.728], [0.845, 3.64, 20.333], [5.56, 6.257, 12.68], [5.97, 3.668, 24.489], [4.539, 4.912, 18.762], [7.72, 0.906, 22.723], [9.477, 9.954, 20.833], [7.493, 3.737, 16.697], [0.717, 3.628, 22.539], [2.464, 8.919, 24.483], [5.968, 6.478, 24.542], [7.72, 2.373, 24.117], [5.968, 5.04, 23.018], [6.126, 6.179, 19.281], [4.219, 8.878, 22.532], [2.969, 8.102, 17.442], [2.449, 10.319, 20.956], [4.106, 5.663, 13.9], [7.013, 9.949, 18.514], [1.033, 10.133, 18.657], [7.788, 7.176, 20.168], [7.72, 7.626, 24.114], [0.337, 7.311, 19.539], [9.464, 3.665, 24.493], [5.995, 1.225, 18.303], [7.751, 9.15, 20.231], [0.714, 7.626, 24.116], [2.424, 4.974, 20.77], [9.465, 6.474, 24.544], [9.468, 10.288, 23.017], [9.468, 1.222, 24.544], [0.716, 6.154, 22.728], [4.139, 9.368, 20.25], [8.223, 10.076, 14.632], [2.634, 4.777, 17.038], [8.024, 9.516, 16.739], [2.468, 3.668, 24.494], [0.717, 2.373, 24.121], [3.332, 0.334, 13.033], [2.753, 6.883, 14.574], [9.18, 3.637, 17.821], [9.219, 5.52, 16.86], [4.79, 2.498, 17.289], [8.984, 8.594, 13.762], [2.926, 5.166, 12.454], [5.11, 0.063, 13.625], [7.918, 4.841, 19.08], [8.027, 2.311, 18.867], [7.915, 2.264, 14.97], [4.258, 4.128, 16.57], [2.452, 6.447, 18.718], [3.914, 3.838, 14.78], [4.979, 7.674, 19.571], [2.088, 1.113, 16.654], [5.477, 5.561, 15.779], [2.599, 7.974, 20.328], [6.072, 1.627, 13.992], [9.744, 10.495, 16.649], [2.547, 2.548, 20.043], [8.062, 7.665, 15.453], [0.511, 1.007, 17.546], [9.526, 9.754, 12.349], [0.152, 7.848, 14.227], [7.512, 5.766, 15.814], [8.958, 8.497, 18.202]]}, "run_times": ["melt and quench of 2 cells with the learned potential PET-MAD, 64 runs (171 atoms): 2,318 to 5,538 s each on 4 vCPUs (AMD EPYC, Intel Xeon).", "r²SCAN relaxation, 128 runs (171 atoms): 137 to 704 s each on 16 vCPUs (AMD EPYC, Intel Xeon).", "HSE06 single point, 4 runs (171 atoms): 494 to 1,164 s each on 16 vCPUs (AMD EPYC, Intel Xeon)."]}